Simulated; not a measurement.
{"formula": "Ag3AsSe4", "space_group": "Pmn2_1", "property": "piezoelectric response", "method": {"name": "r²SCAN+rVV10, from the Berry phases and stresses of strained cells, the Born charges and the vibrations at Γ, at 0 K, with the response to a field in r²SCAN", "program": "dft", "known_error": "In our tests of r²SCAN on three crystals like wurtzite, d₃₃ was 2 to 20% from the measured one, and a soft crystal's coefficients, or those whose electrons' and atoms' parts largely cancel, can be much further off."}, "notes": ["The coefficients are the independent ones of one domain, in Voigt's notation, with x along a and y in the plane of a and b. e is for a held strain, and d for a free crystal. Both change sign in the inverted crystal.", "The remaining notes are on the crystal's structure and ground state.", "r²SCAN+rVV10 puts Cu's and Ag's filled d levels too high, so such a compound's gap is typically 0.6 to 1.1 eV too narrow, and can close."], "caution": "Some of these results are doubtful; see the notes after them.", "structure": {"cell": {"a": 7.97, "b": 7.409, "c": 6.664}, "sites": [["Ag", "2a", 0, 0.1627, 0], ["Ag", "4b", 0.2001, 0.2792, 0.3701], ["As", "2a", 0, 0.7996, 0.3993], ["Se", "2a", 0, 0.0755, 0.5756], ["Se", "2a", 0, 0.8132, 0.0466], ["Se", "4b", 0.2354, 0.6292, 0.4978]], "relaxed_in": "r²SCAN+rVV10", "starting_structure": "a guess, made by putting other elements into another crystal's structure, and relaxing or resizing it with learned potentials"}, "values": {"largest_longitudinal_e_C_per_m2": null, "largest_longitudinal_d_pC_per_N": null, "largest_shear_d_pC_per_N": null, "size_of_hydrostatic_d_pC_per_N": null, "largest_longitudinal_g_mV_m_per_N": null, "largest_thickness_coupling_k2_percent": null, "largest_shear_thickness_coupling_k2_percent": null, "largest_clamped_film_e31f_C_per_m2": null, "largest_harvesting_figure_GPa": null, "e_C_per_m2": null, "d_pC_per_N": null}, "ground_state": {"method": "r²SCAN+rVV10", "program": "dft", "energy_above_hull_meV_per_atom": 39, "magnetic_order": "none"}, "notes_on_the_results": {"notes": ["No reliable coefficients were found. With the atoms free, the lowest eigenvalue of the elastic constants, which counts a shear's constant twice, is −55.0 GPa. That rests on the vibration at 7 cm⁻¹, a small error in which would change it greatly, so the calculation can't tell whether the crystal is mechanically stable. The lowest eigenvalue belongs to the strain ε₆, with x along a and y in the plane of a and b. What the strained cells gave in r²SCAN+rVV10 follows. Those numbers are for a cell that is held in this shape, and don't count as results. Elastic constants, with the atoms free and no field: C₁₁ = 62.4, C₁₂ = 38.7, C₁₃ = 24.2, C₂₂ = 74.2, C₂₃ = 37.8, C₃₃ = 67.0, C₄₄ = 13.0, C₅₅ = 8.2 and C₆₆ = −27.5 GPa. Piezoelectric stress coefficients, with x along a and y in the plane of a and b: e₁₅ = −0.05, e₂₄ = 0.12, e₃₁ = −0.07, e₃₂ = 0.11 and e₃₃ = −0.42 C/m².", "The lowest vibration at Γ, at 7 cm⁻¹, is too near zero to tell whether the crystal would distort.", "The remaining notes are on the crystal's structure and ground state.", "An estimate puts this formula's other structure higher. It rests on a stored DFT result in the DFT code's r²SCAN, shifted by a fit to the scale of the DFT code's r²SCAN+rVV10. Only the shift depends on a structure that a learned potential relaxed."]}, "run_times": {"this_property": ["r²SCAN+rVV10 finite-difference Γ-point phonons with their ground state (16 atoms, 120 k-points): 11 min on 16 vCPUs (Intel Xeon).", "r²SCAN DFPT permittivity and Born charges with their ground state (16 atoms, 120 k-points, further k-points of its own for the field's response): 3.4 min on 16 vCPUs (AMD EPYC).", "r²SCAN+rVV10 single point with Berry-phase polarisation, 7 runs (16 atoms, 252 k-points): 48 to 77 s each on 16 vCPUs (Intel Xeon), summing to 7.3 min.", "Together these used 5.7 vCPU-hours."]}}